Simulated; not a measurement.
{"property": "adsorption energy", "adsorbate": "TiBr4", "adsorbate_name": "titanium tetrabromide", "adsorbate_formula": "Br4Ti", "surface": "bare NiSi(010), in the setting Pnma, whose b is the shortest axis", "series": ["Adsorption of compounds of Ti on bare NiSi(010), in the setting Pnma, whose b is the shortest axis, changing the ligands", "Adsorption of TiBr4 on bare silicides and aluminides, changing the compound"], "definition": "The energy of the slab with one adsorbate, less those of the relaxed clean slab and the free adsorbate, so that a negative one means binding. It has no zero-point, thermal or spin–orbit term.", "method": "Plane-wave PAW DFT, with a dipole correction and Gaussian smearing of 0.2 eV, extrapolated to none. r²SCAN+rVV10 relaxed the slabs at a cutoff of 570 eV with a shifted 2×2 mesh, and their energies are single points with a shifted 3×3 mesh. rev-vdW-DF2 and vdW-DF2 each relaxed the lowest structure and its references again, with no search of its own (so a looser form may be lower in it) and with the slab scaled to its own lattice, at 510 eV (570 for vdW-DF2). The free adsorbate is in a box, at Γ with 0.01 eV of smearing. The DFT code's cutoffs are the middle of a smooth edge, and its single points have its search for lower electronic states. Its runs with the adsorbate are spin-polarised, with a free moment.", "slab": "The slab was cut from the bulk crystal, with 5 atomic layers. The lowest 2 are held at the bulk's places. Its cell has 40 Ni and 40 Si, and one adsorbate on one side, which is 0.89 per nm².", "search": "The learned potential PET-MAD with D3 and another learned potential proposed poses from 208 starts and 48 further moves. DFT took a few steps in 12 trials, and went on to relax 6. The search was for the whole molecule, and didn't look for its reactions, whose products may lie much lower. Starts were put in contact, so a barrier may lie between the gas and a structure here.", "known_errors": "This sort of face wasn't checked against measurements. On others r²SCAN+rVV10 mostly bound small adsorbates too strongly, with mean errors of 23% for atoms, radicals and CO on bare metals, 31% for other molecules there and 41% on bare conducting compounds. Against the RPA on its own structures, on Cu, Ru, Mo and TiN, r²SCAN+rVV10 bound molecules more strongly by 0.42 eV on average (44%, in 38 cases), and atoms and radicals by 0.45 eV (12%, in 17). rev-vdW-DF2 did so by 21% and 13%. In 70 random cases, two searches that were at least as thorough as this one differed by over 0.05 eV in five (by up to 1.2 eV, or about 50%), and in a sixth only one of them found a minimum with the molecule whole. So a lower structure is missed in a few per cent or more. In 25 cases, 1.3 to 2 times the area moved the energy by 0.02 eV on average (1%), and 0.19 at most. On ten metallic faces two more held layers moved CO's and O's energies by 0.06 eV on average (2%), and by 0.13 at most.", "notes": ["This five-layer slab takes a (1×2) distortion of up to 0.5 Å, which is calculated and not a measured one, and an adsorbate can change it.", "The energies here count from a higher, metastable form."], "doubts": ["Some of these results are doubtful; see the notes after them."], "adsorption_energy_eV": {"r²SCAN+rVV10": -2.46, "rev-vdW-DF2": -1.97, "vdW-DF2": -0.79}, "agreement": "The 3 functionals agree on the sign. They span 1.67 eV, or 68% of r²SCAN+rVV10's value.", "lower_product_from_another_start": {"about": "So in r²SCAN+rVV10 the whole adsorbate is at best metastable. The barrier to this wasn't calculated and may be high, and other products may lie lower.", "spin": "Unlike the main structure, this one was calculated without spin, and wasn't tested for a magnetic state.", "binding": "It is split into Br3Ti (bonded to the surface's Ni and Si) and Br (bonded to the surface's Si). Within the adsorbate 1 Br–Ti bond opened.", "energy_from_the_same_zero_eV": {"r²SCAN+rVV10": -2.61, "rev-vdW-DF2": null, "vdW-DF2": -0.88}, "why_null": {"rev-vdW-DF2": "In that functional the slab distorted far from the adsorbate, so its energy isn't that of binding alone."}}, "log10_of_the_desorption_rate_per_s": {"about": "Only an estimate, which takes the binding energy for the barrier. Its prefactor of 1e16 per second is assumed, and could be off by two or three powers of ten. Each 0.1 eV of error in the energy is about another, and r²SCAN+rVV10 mostly binds too strongly, so the true rate is probably higher, and may lie outside the range. A reaction may come first.", "150 °C": {"r²SCAN+rVV10": -13, "range_over_the_functionals": [-13, 7]}, "300 °C": {"r²SCAN+rVV10": -6, "range_over_the_functionals": [-6, 9]}}, "in_r²SCAN+rVV10": {"geometry": {"about": "A bond here is a distance within 0.4 Å of the sum of two covalent radii, or 0.3 Å with H.", "binding": "Its Ti is bonded to 1 Si of the surface; 1 of its Br is bonded to 1 Ni of the surface; 2 of its Br are each bonded to 1 Si of the surface.", "bonds_to_the_surface": {"adsorbate Ti (which had bonds to 4 Br) to surface Si": {"ang": [2.58], "bond_index_ICOBI": [0.65]}, "adsorbate Br (which had bonds to 1 Ti) to surface Ni": {"ang": [2.42], "bond_index_ICOBI": [0.24]}, "adsorbate Br (which had bonds to 1 Ti) to surface Si": {"ang": [2.37, 2.38], "bond_index_ICOBI": [0.66, 0.65]}}, "height_of_its_lowest_Ti_over_the_outermost_Ni_and_Si_ang": 2.19, "its_most_changed_bonds_free_and_adsorbed_ang": {"Br–Ti": [[2.32, 2.688], [2.321, 2.653], [2.32, 2.518], [2.321, 2.362]]}, "largest_move_in_the_slab_but_for_H_ang": {"Ni": 0.22}, "shortest_distance_to_its_periodic_images_ang": 4.85}, "parts_of_the_energy_eV": {"straining_the_slab": 0.25, "straining_the_adsorbate": 2.75, "between_its_periodic_images_without_the_slab": -0.01, "joining_the_two_in_those_shapes": -5.45}, "rVV10's_term_within_the_whole_eV": -0.68, "bader_charges_e": {"net_on_the_adsorbate's_atoms": -0.79, "at_its_closest_bonds_before_and_after": {"adsorbate Ti (which had bonds to 4 Br)": [1.87, 1.59], "surface Ni": [-0.53, -0.32], "adsorbate Br (which had bonds to 1 Ti)": [-0.47, -0.54], "surface Si": [0.27, -0.02]}}, "dipole_of_the_free_adsorbate_debye": 0.0, "work_function_clean_and_covered_eV": [4.81, 5.1], "d_band_centre_of_the_clean_site_from_the_fermi_level_eV": {"Ni": -1.97}, "moments_muB": {"free_adsorbate": 0.0, "clean_slab": 0.0, "slab_with_the_adsorbate": 0.84, "of_which_on_the_adsorbate_by_hirshfeld": 0.8}, "vibrations": {"about": "Harmonic and unscaled. The slab is fixed but for atoms bonded to the adsorbate (unless 6.5 or more times as heavy as their partner), so some modes are partly the slab's. The zero-point change is with all of it fixed. The adsorbed list has only modes with over 12% of their kinetic energy on the adsorbate, so it may lack the Si–Ti, Br–Ni and Br–Si stretching against the surface, in which mostly the slab's lighter atom moves. Modes against the surface are rough, and those under 100 cm⁻¹ aren't listed.", "free_per_cm": [396, 395, 395, 232], "adsorbed_per_cm": [355, 352, 344, 327, 322, 246, 226, 196, 188, 163, 125, 119, 117, 111, 107], "change_of_zero_point_energy_on_adsorption_eV": 0.0}, "other_relaxed_structures": [{"binding": "Its Ti is bonded to 4 Ni and 2 Si of the surface; 1 of its Br is bonded to 2 Ni of the surface; 2 of its Br are each bonded to 1 Ni of the surface; 1 of its Br is bonded to 1 Si of the surface. Within the slab 2 Ni–Si and 1 Si–Si bonds opened and 1 Ni–Si and 3 Si–Si bonds formed.", "closest_bonds": ["adsorbate Ti (which had bonds to 4 Br) to surface Ni, 2.72 Å", "adsorbate Ti (which had bonds to 4 Br) to surface Si, 2.67 Å"], "spin": "Unlike the main structure, this one was calculated without spin, and wasn't tested for a magnetic state.", "energy_from_the_same_zero_eV": -2.35}, {"binding": "Its Ti is bonded to 2 Ni and 1 Si of the surface; 2 of its Br are each bonded to 1 Ni of the surface; 1 of its Br is bonded to 1 Si of the surface.", "closest_bonds": ["adsorbate Ti (which had bonds to 4 Br) to surface Ni, 2.32 Å", "adsorbate Br (which had bonds to 1 Ti) to surface Ni, 2.41 Å"], "spin": "Unlike the main structure, this one was calculated without spin, and wasn't tested for a magnetic state.", "energy_from_the_same_zero_eV": -2.3}], "structure": {"about": "In Å, from the slab's nearest atom, with z along the outward normal.", "cell_ang": [[10.179, 0.0, 0.0], [0.0, 11.095, 0.0], [0.0, 0.0, 28.0]], "adsorbate": ["Ti 2.98 1.04 2.13", "Br 2.96 2.58 3.93", "Br 2.99 -1.44 2.56", "Br 0.30 0.84 2.19", "Br 5.63 0.90 2.15"], "nearest_atoms_of_the_slab": ["Si 0.00 0.00 0.00", "Si 5.11 -0.03 0.03", "Ni 3.40 -1.53 0.18", "Si 2.59 2.68 0.17", "Ni 3.52 1.05 -1.34", "Ni 0.87 -2.25 -0.16", "Si 2.65 -3.76 -0.12", "Si 7.64 2.76 -0.15", "Ni 6.04 1.64 -1.46", "Ni 1.01 1.62 -1.45", "Ni -1.69 -1.48 -0.06"]}}, "as_the_other_functionals_relaxed_it": {"rev-vdW-DF2": {"lattice_longer_by_percent": 0.9, "binding": "Its Ti is bonded to 1 Si of the surface; 1 of its Br is bonded to 1 Ni of the surface; 2 of its Br are each bonded to 1 Si of the surface. Within the slab 4 Ni–Si bonds formed.", "bond_from_its_Ti_to_Si_ang": 2.58, "clean_slab's_largest_move_from_r²SCAN+rVV10's_scaled_one_ang": 0.5}, "vdW-DF2": {"lattice_longer_by_percent": 4.0, "bond_from_its_Ti_to_Si_ang": 2.61, "clean_slab's_largest_move_from_r²SCAN+rVV10's_scaled_one_ang": 0.5}}, "orbital_levels_from_the_vacuum_eV": {"about": "An empty level within 1.2 eV of the vacuum is left out.", "r²SCAN+rVV10": {"free_adsorbate": {"highest_filled": -7.85, "lowest_empty": -4.44}}}, "notes_on_the_results": {"doubts": ["In rev-vdW-DF2 an atom of the slab far from the adsorbate moved by 0.5 Å, so that value may depend on the size of the cell, and compare two forms of the slab."]}, "runs_below": "They are those on the slab with its adsorbate, and any that ran out of memory. The references' had like inputs, and are left out with their warnings. The first steps were stopped after six on purpose, which the DFT code can call a failure.", "run_times": ["relaxations with a learned potential, and not DFT (85 atoms): 57 s on one shared H100.", "search for poses with the learned potential PET-MAD-S 1.6.0 and D3 (85 atoms): 678 s on 16 vCPUs (Intel Xeon).", "r²SCAN+rVV10 first steps from several poses in the DFT code, 4 runs (85 atoms): 451 to 1,788 s each on 8 vCPUs (AMD EPYC, Intel Xeon).", "r²SCAN+rVV10 relaxation, 3 runs (85 atoms): 231 to 1,360 s each on 8 vCPUs (AMD EPYC, Intel Xeon).", "r²SCAN+rVV10 forces at displaced structures, for vibrations, in the DFT code (85 atoms): 6,523 s on 8 vCPUs (Intel Xeon).", "r²SCAN+rVV10 single point, 2 runs (85 atoms): 1,091 to 1,441 s each on 16 vCPUs (Intel Xeon).", "r²SCAN+rVV10 single point, 3 runs (85 atoms): 309 to 545 s each on 8 vCPUs (AMD EPYC, Intel Xeon).", "rev-vdW-DF2 relaxation, 2 runs (85 atoms): 144 to 591 s each on 8 vCPUs (AMD EPYC, Intel Xeon).", "rev-vdW-DF2 single point (85 atoms): 626 s on 16 vCPUs (AMD EPYC).", "run in the DFT code that needed more memory, 2 runs: 145 to 1,113 s each on 8 vCPUs (AMD EPYC, Intel Xeon).", "vdW-DF2 relaxation (85 atoms): 489 s on 16 vCPUs (Intel Xeon).", "vdW-DF2 single point (85 atoms): 419 s on 16 vCPUs (AMD EPYC).", "rev-vdW-DF2 single point (85 atoms): 164 s on 8 vCPUs (Intel Xeon).", "vdW-DF2 relaxation (85 atoms): 256 s on 8 vCPUs (Intel Xeon).", "vdW-DF2 single point (85 atoms): 457 s on 8 vCPUs (Intel Xeon).", "r²SCAN+rVV10 forces at displaced structures, for vibrations, in the DFT code (85 atoms): 6,043 s on 16 vCPUs (AMD EPYC)."]}